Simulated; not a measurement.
{"formula": "Mg2OS", "space_group": "Pmmn", "property": "phonon spectrum", "method": {"name": "harmonic phonons by finite displacements in r²SCAN", "program": "The DFT code for the forces and phonopy 4.13 for the interpolation, with our own scripts for the force constants and sums", "known_error": "In our tests of r²SCAN on insulators without moments, the highest optical frequency at Γ, without any longitudinal shift, was typically 1.3% from the measured one (91 crystals) and the entropy at 298 K 1.2% (62), with nine in ten within about 6 and 4%, but one soft polar mode was 30% too low."}, "notes": ["The force constants are from frozen waves at 10 distinct wavevectors, on a superlattice that is at least 10 Å across.", "The LO–TO splitting is from Born charges and ε∞ found by perturbation theory with r²SCAN.", "The optical frequencies at Γ are without the shift of the longitudinal modes.", "The sums over the modes are given whether or not the crystal survives to each temperature, and leave out anharmonicity and thermal expansion.", "An instability between the calculated wavevectors could be missed, as could a weak one to a uniform strain.", "The Debye temperature is that of a Debye spectrum with the same mean frequency, and can lie far from the usual one, which rests on the sound waves.", "The dispersion's lines are in the reciprocal axes of the conventional cell, and run from Γ up to the wave that doubles the primitive cell. A point with * is interpolated, which is least sure for the lowest branches, and can make a real mode imaginary. At ζ = 0 the longitudinal modes have their shift for that direction.", "Wavevectors q are in the reciprocal axes of the conventional cell.", "The remaining notes are on the crystal's structure and ground state.", "The gap in r²SCAN is typically 20 to 30% too narrow, by our tests."], "values": {"has_imaginary_modes": false, "highest_frequency_cm-1": 661, "optical_frequencies_at_gamma_cm-1": [118, 128, 166, 192, 211, 217, 217, 218, 236, 244, 283, 302, 326, 377, 398, 415, 441, 502, 514, 563, 610], "highest_longitudinal_frequency_at_gamma_cm-1": 661, "frequencies_at_zone_boundary_cm-1": {"q = (0, 0, 1/2)": [71, 72, 94, 125, 139, 152, 169, 190, 215, 219, 220, 236, 262, 281, 326, 356, 370, 398, 415, 441, 516, 563, 610, 640], "q = (1/2, 1/2, 0)": [134, 134, 190, 190, 198, 198, 217, 217, 260, 260, 274, 274, 288, 288, 312, 312, 400, 400, 460, 460, 512, 512, 557, 557], "q = (1/2, 0, 1/2)": [134, 134, 174, 174, 196, 196, 209, 209, 259, 259, 300, 300, 323, 323, 324, 324, 345, 345, 438, 438, 529, 529, 586, 586], "q = (1/2, 0, 0)": [143, 143, 175, 175, 196, 196, 206, 206, 249, 249, 297, 297, 322, 322, 338, 338, 352, 352, 446, 446, 512, 512, 586, 586], "q = (0, 1/2, 1/2)": [149, 149, 151, 151, 179, 179, 196, 196, 248, 248, 254, 254, 306, 306, 346, 346, 417, 417, 433, 433, 486, 486, 617, 617], "q = (0, 1/2, 0)": [153, 153, 164, 164, 179, 179, 205, 205, 224, 224, 247, 247, 303, 303, 361, 361, 417, 417, 442, 442, 489, 489, 605, 605], "q = (1/2, 1/2, 1/2)": [155, 155, 185, 185, 213, 213, 216, 216, 260, 260, 270, 270, 286, 286, 287, 287, 400, 400, 468, 468, 515, 515, 557, 557]}, "dispersion_cm-1": {"(ζ, 0, 0)": {"ζ = 0": [0, 0, 0, 118, 128, 166, 211, 217, 217, 218, 236, 244, 281, 283, 302, 326, 377, 415, 441, 502, 514, 537, 563, 610], "ζ = 1/8*": [45, 64, 85, 136, 152, 169, 208, 217, 219, 232, 232, 246, 263, 294, 308, 335, 377, 409, 438, 492, 508, 539, 564, 608], "ζ = 1/4*": [88, 116, 139, 177, 179, 187, 196, 223, 229, 238, 240, 258, 266, 303, 316, 351, 380, 390, 430, 475, 499, 537, 568, 603], "ζ = 3/8*": [123, 149, 154, 182, 190, 196, 208, 221, 226, 252, 277, 279, 296, 313, 328, 354, 361, 375, 432, 460, 500, 527, 576, 595], "ζ = 1/2": [143, 143, 175, 175, 196, 196, 206, 206, 249, 249, 297, 297, 322, 322, 338, 338, 352, 352, 446, 446, 512, 512, 586, 586]}, "(0, ζ, 0)": {"ζ = 0": [0, 0, 0, 118, 128, 166, 192, 213, 217, 217, 236, 244, 283, 302, 326, 335, 377, 398, 415, 441, 502, 514, 610, 661], "ζ = 1/8*": [52, 55, 89, 131, 132, 165, 191, 210, 213, 227, 237, 249, 276, 309, 321, 347, 374, 399, 435, 439, 495, 504, 606, 660], "ζ = 1/4*": [96, 102, 142, 155, 165, 167, 188, 203, 222, 234, 243, 257, 261, 306, 326, 375, 382, 403, 434, 466, 481, 487, 594, 654], "ζ = 3/8*": [130, 136, 153, 178, 183, 184, 189, 207, 218, 229, 230, 281, 286, 289, 337, 377, 409, 426, 428, 452, 468, 507, 583, 635], "ζ = 1/2": [153, 153, 164, 164, 179, 179, 205, 205, 224, 224, 247, 247, 303, 303, 361, 361, 417, 417, 442, 442, 489, 489, 605, 605]}, "(0, 0, ζ)": {"ζ = 0": [0, 0, 0, 118, 128, 166, 192, 211, 217, 218, 236, 244, 277, 283, 302, 326, 398, 409, 415, 441, 502, 563, 610, 641], "ζ = 1/8*": [19, 28, 42, 112, 131, 162, 192, 212, 217, 218, 236, 244, 261, 286, 313, 326, 398, 405, 415, 441, 504, 563, 610, 641], "ζ = 1/4*": [37, 56, 83, 101, 136, 151, 191, 214, 218, 218, 228, 236, 254, 285, 326, 330, 394, 398, 415, 441, 510, 563, 610, 640], "ζ = 3/8*": [55, 80, 87, 122, 136, 138, 190, 197, 215, 219, 219, 236, 259, 283, 326, 346, 380, 398, 415, 441, 515, 563, 610, 640], "ζ = 1/2": [71, 72, 94, 125, 139, 152, 169, 190, 215, 219, 220, 236, 262, 281, 326, 356, 370, 398, 415, 441, 516, 563, 610, 640]}}, "density_of_states": {"bin_width_cm-1": 40, "percent_of_modes": [0, 1, 3, 8, 12, 16, 11, 10, 6, 3, 9, 7, 5, 1, 5, 3, 0]}, "mean_frequency_cm-1": 312, "mean_frequency_by_element_cm-1": {"Mg": 284, "O": 451, "S": 229}, "debye_temperature_of_the_mean_frequency_K": 599, "widest_gap_cm-1": 0, "zero_point_energy_meV_per_atom": 58.1, "vibrational_free_energy_meV_per_atom": {"50 K": 58, "100 K": 57, "200 K": 48, "298 K": 32, "600 K": -57, "1000 K": -232}, "vibrational_entropy_J_per_K_mol_atoms": {"50 K": 0.6, "100 K": 3.8, "200 K": 12.5, "298 K": 19.9, "600 K": 35.5, "1000 K": 47.8}, "isochoric_heat_capacity_J_per_K_mol_atoms": {"50 K": 2.0, "100 K": 8.2, "200 K": 16.6, "298 K": 20.4, "600 K": 23.6, "1000 K": 24.4}, "isochoric_specific_heat_at_298_K_J_per_g_K": 0.842, "mean_on_site_force_constant_N_per_m": {"Mg": 138, "O": 206, "S": 107}, "rms_displacement_along_one_axis_at_298_K_Å": {"Mg": 0.087, "O": 0.071, "S": 0.079}, "rms_displacement_along_one_axis_at_0_K_Å": {"Mg": 0.055, "O": 0.052, "S": 0.05}, "rms_displacement_by_axis_at_298_K_Å": {"Mg": {"a": 0.092, "b": 0.08, "c": 0.087}, "O": {"a": 0.076, "b": 0.062, "c": 0.074}, "S": {"a": 0.078, "b": 0.082, "c": 0.078}}}, "structure": {"origin_choice": 2, "cell": {"a": 3.526, "b": 3.994, "c": 7.872}, "sites": [["Mg", "2a", 0.25, 0.25, 0.1596], ["Mg", "2b", 0.25, 0.75, 0.4419], ["O", "2a", 0.25, 0.25, 0.4185], ["S", "2a", 0.25, 0.25, 0.8363]], "relaxed_in": "r²SCAN", "starting_structure": "a calculated one from the Alexandria database"}, "ground_state": {"method": "r²SCAN", "program": "dft", "energy_above_hull_meV_per_atom": 68, "magnetic_order": "none"}, "notes_on_the_results": {"notes": ["The zone's boundary is listed only where a wave doubles the cell. The softest mode there has 65% of its kinetic energy on Mg and 26% on O, and moves the atoms mostly along a. Mg moves furthest.", "The spectrum has no gap wider than 6 cm⁻¹."]}, "run_times": {"this_property": ["r²SCAN single point, 37 runs: from 8 s (8 atoms, 128 k-points) to 31 s (16 atoms, 64 k-points) on 4 vCPUs (AMD EPYC), summing to 12 min.", "r²SCAN single point, 12 runs (32 atoms, 32 k-points): 11 to 20 s each on 16 vCPUs (AMD EPYC), summing to 3.3 min.", "r²SCAN DFPT permittivity and Born charges with their ground state (8 atoms, 80 k-points, further k-points of its own for the field's response): 27 s on 4 vCPUs (AMD EPYC).", "phonopy, phonon spectrum and thermal properties from given force constants (8 atoms): 2 s on 4 vCPUs (Intel Xeon).", "phonopy, phonon density of states from given force constants (8 atoms): 1 s on 4 vCPUs (Intel Xeon).", "phonopy, phonon dispersion from given force constants (8 atoms): 1 s on 4 vCPUs (Intel Xeon).", "Together these used 1.7 vCPU-hours."]}}